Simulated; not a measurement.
{"formula": "V14MoAl", "space_group": "P4/mmm", "property": "electric field gradients and quadrupole couplings", "method": {"name": "r²SCAN", "program": "dft", "known_error": "In our tests on 74 crystals, none a known magnet or with a U, 83 quadrupole couplings lay typically 10% from the measured ones, but small ones can be far off, and in four salts with nearly degenerate d orbitals Fe's Mössbauer splittings were mostly 1.6 to 3 times too large."}, "notes": ["The gradients are for atoms at rest. Vzz is the tensor's principal value of largest size. A coupling is the size of eQVzz/h, for the isotope's tabulated quadrupole moment Q (Stone, IAEA, INDC(NDS)-0833, 2021). A site's number counts its element's sites in the structure's order.", "The gradients are those of the magnetic state, whose order, uneven filling of the orbitals or slight distortion can give a site a gradient or an asymmetry that the structure's symmetry forbids. Where it makes a site's atoms differ, the largest is given. An NQR line leaves out the hyperfine field of that order, which would split it."], "caution": "Some of these results are doubtful; see the notes after them.", "values": {"sites": {"V1": {"Vzz_1e21_V_per_m2": -0.21, "asymmetry": 0.0, "isotope": "51V", "quadrupole_coupling_size_MHz": 0.269, "highest_NQR_line_MHz": 0.058}, "V2": {"Vzz_1e21_V_per_m2": 3.59, "asymmetry": 0.0, "isotope": "51V", "quadrupole_coupling_size_MHz": 4.51, "highest_NQR_line_MHz": 0.967}, "V3": {"Vzz_1e21_V_per_m2": 3.73, "asymmetry": 0.11, "isotope": "51V", "quadrupole_coupling_size_MHz": 4.69, "highest_NQR_line_MHz": 1.0}, "V4": {"Vzz_1e21_V_per_m2": -0.56, "asymmetry": 0.76, "isotope": "51V", "quadrupole_coupling_size_MHz": 0.699, "highest_NQR_line_MHz": 0.141}, "V5": {"Vzz_1e21_V_per_m2": 1.51, "asymmetry": 0.13, "isotope": "51V", "quadrupole_coupling_size_MHz": 1.9, "highest_NQR_line_MHz": 0.406}, "Mo": {"Vzz_1e21_V_per_m2": null}, "Al": {"Vzz_1e21_V_per_m2": 0.19, "asymmetry": 0.0, "Vzz_axis": "along c", "isotope": "27Al", "quadrupole_coupling_size_MHz": 0.658, "highest_NQR_line_MHz": 0.197}}}, "structure": {"cell": {"a": 6.001, "c": 6.008}, "sites": [["V", "1a", 0, 0, 0], ["V", "1c", 0.5, 0.5, 0], ["V", "2e", 0, 0.5, 0.5], ["V", "2f", 0, 0.5, 0], ["V", "8r", 0.2456, 0.2456, 0.2446], ["Mo", "1b", 0, 0, 0.5], ["Al", "1d", 0.5, 0.5, 0.5]], "relaxed_in": "r²SCAN", "starting_structure": "a calculated one from the Alexandria database"}, "ground_state": {"method": "r²SCAN", "program": "dft", "energy_above_hull_meV_per_atom": 45, "magnetic_order": "antiferromagnetic", "kind_of_order_is_decided_in_this_method": false}, "notes_on_the_results": {"notes": ["In 10²¹ V/m², Vzz comes out as −0.14 (asymmetry 0.00) at Mo. That isn't given as a value, since it changes much with the k-points.", "By Löwdin's projections, Al's p orbital along the axis of Vzz holds 0.95 electrons, and the two across it 0.97 each on average. These counts move charge from anions to cations, so they compare only between sites with like neighbours, and to about 0.03 electron. In our tests an imbalance of under 0.2 electron followed the gradient poorly.", "At V1, V2, V3, V4 and V5, a coarser mesh of k-points may change the gradient by up to a quarter, or by 0.04 × 10²¹ V/m² where it is small.", "The remaining notes are on the crystal's structure and ground state.", "Another structure of this formula, one built by analogy with a form of V₁₄WAl, in space group Cmmm, lies 11 meV per atom below the crystal.", "The magnetic order is undecided, since the lowest states are too close to rank with confidence. DFT often gives a metal weak moments that the real one lacks, so this one's may not be real."]}, "run_times": {"this_property": ["r²SCAN single point with electric field gradients, 2 runs (16 atoms, spin-polarised): 62 s (392 k-points) and 1.9 min (864 k-points) on 16 vCPUs (AMD EPYC).", "r²SCAN single point (16 atoms, 972 k-points, spin-polarised): 2.5 min on 16 vCPUs (AMD EPYC).", "Together these used 88 vCPU-minutes."]}}